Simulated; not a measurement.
{"formula": "K2NaScF6", "space_group": "Fm-3m", "property": "dielectric response", "method": {"name": "r²SCAN perturbation theory, at 0 K", "program": "dft"}, "notes": ["The indices and the reflectance, at normal incidence, hold well below the gap and above the vibrations, and the polarisability is by Clausius and Mossotti's relation.", "Tensors have x along a and y in the plane of a and b, and a Born tensor is that of the atom at its site's listed position, with a row for each direction of the field.", "The listed frequencies are harmonic, at Γ and transverse, with each degenerate set given once, and a negative one is imaginary. Stability away from Γ wasn't calculated.", "The remaining notes are on the crystal's structure and ground state.", "The gap of a halide in r²SCAN is typically 25 to 35% too narrow, by our tests."], "caution": "Some of these results are doubtful; see the notes after them.", "structure": {"cell": {"a": 8.436}, "sites": [["K", "8c", 0.25, 0.25, 0.25], ["Na", "4a", 0, 0, 0], ["Sc", "4b", 0.5, 0.5, 0.5], ["F", "24e", 0.2622, 0, 0]], "relaxed_in": "r²SCAN", "starting_structure": "a measured one from the Crystallography Open Database"}, "values": {"static_permittivity": null, "electronic_permittivity": 2.03, "ionic_permittivity": null, "refractive_index": 1.43, "principal_refractive_indices": [1.425, 1.425, 1.425], "birefringence": 0.0, "reflectance_below_the_gap": 0.031, "electronic_polarisability_Å3_per_formula_unit": 9.17, "static_permittivity_tensor": null, "electronic_permittivity_tensor": [[2.03, 0, 0], [0, 2.03, 0], [0, 0, 2.03]], "born_charges_e": [{"site": "K", "mean": 1.17}, {"site": "Na", "mean": 1.12}, {"site": "Sc", "mean": 3.26}, {"site": "F", "mean": -1.12, "tensor": [[-1.59, 0, 0], [0, -0.88, 0], [0, 0, -0.88]]}], "infrared_active_frequencies_cm-1": [85, 217, 297, 498], "permittivity_that_each_adds": null, "other_optical_frequencies_cm-1": [-66, 91, 119, 237, 423, 540], "highest_polar_longitudinal_frequency_cm-1": 584}, "ground_state": {"method": "r²SCAN", "program": "dft", "energy_above_hull_meV_per_atom": 0, "magnetic_order": "none"}, "notes_on_the_results": {"notes": ["The static permittivity is too unsure to count as a result. A vibration at Γ is imaginary, at 66i cm⁻¹, so in r²SCAN the crystal would distort, unless zero-point motion or heat holds it. The ions' response holds only at a minimum. Moving the atoms along the vibration at 66i cm⁻¹ would lower the space group to I4/m, R-3 or C2/m, or further, depending on how its components are combined. As calculated, the static permittivity would be 11.4.", "The lowest optical vibration's kinetic energy is 100% F, and the highest one's 100% F.", "The structure's symmetry forbids piezoelectricity."], "on_the_method": {"known_error": "In our tests against measurements, in r²SCAN, electronic permittivities under 5, in transition metals' compounds, were typically 10% off (4 crystals)."}}, "run_times": {"this_property": ["r²SCAN DFPT Γ-point phonons, permittivity and Born charges with their ground state (10 atoms, 4×4×4 k-mesh, further k-points of its own for the field's response): 62 s on 4 vCPUs (Intel Xeon)."]}}